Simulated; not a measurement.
{"material": "amorphous Ta₅₄Ti₃₆Bi₁₀ oxide", "nominal_atomic_percent": {"Bi": 3.11, "O": 68.94, "Ta": 16.77, "Ti": 11.18}, "how_its_cells_were_made": "The learned potential PET-MAD-S 1.6 cooled 6 melts of about 100 atoms (starting temperature 4000 to 4400 K) at 87 to 97 K/ps, with its pressure corrected to DFT's, to 45% of their starting temperature, and then to 300 K in a few ps. VASP, in r²SCAN+rVV10 without spin, then relaxed each glass's atoms and volume at 0 K. Springs kept the hot anions from pairing. So fast a quench leaves more disorder than a real glass has, and the composition may really crystallise or unmix.", "cell": "Number 4 of 6. One cell's values scatter about the glass's.", "atoms_in_the_cell": {"Bi": 3, "O": 69, "Ta": 17, "Ti": 11}, "structure": {"method": "A learned potential's quench, last relaxed in r²SCAN+rVV10 by our DFT code.", "cubic_cell_side_angstrom": 10.865, "positions_angstrom": {"Bi": [[5.86, 7.55, 1.31], [7.86, 3.11, 6.99], [2.51, 10.34, 7.42]], "O": [[4.3, 4.85, 3.58], [9.22, 4.97, 5.91], [10.81, 0.78, 9.77], [5.74, 6.76, 5.74], [4.78, 0.43, 8.62], [0.85, 9.82, 0.75], [5.54, 2.06, 3.62], [6.58, 5.64, 2.34], [1.62, 8.37, 7.65], [8.53, 10.2, 0.05], [4.49, 3.07, 9.69], [2.33, 0.8, 2.12], [3.13, 2.58, 7.35], [9.41, 3.2, 3.24], [5.63, 7.73, 3.47], [5.58, 1.11, 0.28], [9.58, 9.54, 3.0], [5.35, 9.03, 9.54], [0.1, 2.01, 1.18], [0.25, 4.07, 8.11], [6.79, 4.5, 4.51], [8.1, 7.71, 4.68], [2.32, 3.06, 3.79], [4.32, 9.24, 6.92], [8.23, 1.99, 10.64], [1.0, 6.2, 6.79], [7.36, 0.07, 8.4], [8.98, 5.91, 3.38], [9.52, 4.35, 0.56], [0.96, 1.47, 6.97], [8.32, 7.17, 10.3], [5.73, 1.47, 6.36], [2.04, 9.13, 3.08], [3.57, 6.45, 7.87], [2.01, 7.74, 10.32], [6.65, 2.65, 8.77], [0.05, 7.66, 4.58], [7.98, 1.39, 5.03], [2.85, 4.58, 5.77], [2.94, 0.18, 10.35], [9.45, 7.4, 7.07], [7.25, 10.39, 3.56], [10.65, 6.58, 9.1], [4.83, 3.67, 1.17], [3.73, 9.03, 0.98], [7.98, 8.01, 1.95], [9.31, 1.95, 8.12], [2.76, 6.57, 2.04], [0.27, 3.39, 5.41], [6.49, 9.58, 5.92], [2.14, 3.95, 1.29], [2.83, 1.05, 5.21], [8.77, 0.85, 2.24], [5.28, 4.17, 7.08], [9.3, 10.04, 5.66], [9.71, 9.67, 8.62], [0.84, 5.31, 3.59], [8.63, 4.83, 8.4], [1.74, 9.67, 5.53], [7.42, 8.42, 7.95], [1.75, 2.45, 9.93], [6.8, 4.77, 10.48], [0.13, 7.46, 1.77], [6.15, 9.71, 1.21], [0.22, 0.66, 4.03], [4.58, 10.21, 4.27], [2.35, 5.11, 9.65], [7.2, 3.1, 1.69], [3.24, 7.37, 5.21]], "Ta": [[1.34, 0.67, 0.43], [0.31, 2.26, 8.49], [4.82, 8.53, 5.09], [1.91, 8.17, 1.43], [4.68, 10.3, 10.75], [1.76, 6.76, 8.81], [6.26, 2.81, 10.77], [6.18, 0.63, 4.64], [10.1, 4.57, 4.23], [5.82, 3.85, 2.87], [1.95, 0.04, 3.83], [2.04, 2.81, 5.65], [4.86, 2.23, 7.92], [8.5, 5.32, 10.21], [9.21, 2.5, 1.41], [4.3, 5.6, 6.43], [2.52, 4.78, 2.88]], "Ti": [[7.04, 6.26, 4.03], [10.22, 5.61, 7.36], [6.04, 9.77, 7.94], [9.12, 8.05, 8.81], [2.93, 3.71, 10.53], [9.22, 0.23, 4.14], [1.4, 7.81, 5.69], [8.28, 8.67, 6.15], [8.85, 0.32, 9.45], [9.72, 7.71, 3.03], [7.98, 9.9, 1.78]]}}, "density": {"method": "The volume that VASP's r²SCAN+rVV10 gave after the learned potential's quench.", "known_error": "It was 4% from the measured density (root mean square) in 45 oxide glasses and dense films.", "g_per_cm3": 6.91}, "thermal_conductivity": {"method": "Calculated by the harmonic theory of Allen and Feldman, in r²SCAN+rVV10 without spin, by our plane-wave PAW DFT code. That relaxed the cell's atoms again at its volume, to 0.003 eV/Å, and found its force constants by perturbation theory, at 500 eV and Γ. They were interpolated to 4×4×4 wavevectors, with the long-ranged forces of the Born charges. A mode's diffusivity sums its couplings to the others by the heat flux, and we gave that sum's delta function a Gaussian's standard deviation of 1.1 meV, which is four spacings of the lower half of the modes. The modes have Bose–Einstein statistics, and the structure is frozen at every temperature. Anharmonicity, the long free paths of sound waves, any electrons' heat and a film's interfaces are left out.", "known_error": "It usually reads low, and it failed its check on films. For about 55 bulk oxide glasses at room temperature, it gave a median 0.8 of the measured value, and 0.65 to 1.1 for eight in ten. About a quarter of those were measured as diffusivities, which we multiplied by our own heat capacities. For 19 oxide and nitride films the median was 0.8 too, but that range was 0.5 to 1.6, and it predicted the changes between one laboratory's films no better than assuming none. In–Zn and In–Ga–Zn oxides read 0.45 to 0.75, and no oxide of Hf or Zr could be checked. Other temperatures are nearly unchecked, and the cold values can be much lower still, as Si₃N₄'s was at 100 K.", "at_300_k_w_per_m_k": 0.78, "along_x_y_and_z_at_300_k_w_per_m_k": [0.719, 0.818, 0.804], "by_temperature_w_per_m_k": {"100 K": 0.374, "150 K": 0.525, "200 K": 0.637, "250 K": 0.72, "300 K": 0.78, "400 K": 0.86, "500 K": 0.906, "600 K": 0.934}}, "dielectric_response": {"method": "Perturbation theory in r²SCAN+rVV10 by our DFT code, on a shifted 2×2×2 mesh, with the ions' part from the harmonic modes at Γ. One soft mode can dominate that part in a cell.", "known_error": "These weren't themselves checked against measurements. In 356 oxide cells both constants were a median 2% above those of a method in VASP, whose static constant erred by about 25% against measured oxides. That one was 1.6 to 1.8 times too high for five of nine films with much La or Zr, and only 0.4 to 0.6 of the four highest measured constants, those of Nb₂O₅, SrTa₂O₆, LaLuO₃ and a bismuth borate.", "electronic_dielectric_constant": 4.97, "static_dielectric_constant": 28.3, "mean_born_charges_e": {"Bi": 4.61, "O": -2.64, "Ta": 6.54, "Ti": 5.23}}, "run_times": ["r²SCAN+rVV10 relaxation, perturbation theory with a field and Allen–Feldman sums in our DFT code (100 atoms): 702 s on 16 vCPUs (AMD EPYC)."]}